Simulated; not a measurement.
{"property": "core-level binding energies and their shifts (XPS)", "surface": "Si(100)-(2×1), with one H on each dimer atom", "species": "C2H4 (ethylene), after a reaction on the surface. It has become C2H5 (with H from the slab, bonded to the surface's Si). Within the slab 1 Si–H bond opened.", "structure_from": "r²SCAN+rVV10 in our DFT code relaxed it, after a search with a learned potential. That search was for the whole adsorbate and met this product on the way, so other products may lie lower, and the barrier to it wasn't calculated. In that functional it lies at -1.66 eV from the clean slab and the free adsorbate.", "series": ["Core levels of the products of the adsorption of the C2 hydrocarbons on Si(100)-(2×1), with one H on each dimer atom, changing the order of the C–C bond", "Core levels of the products of the adsorption of C2H4 on H-ended (100) faces, changing the semiconductor", "Core levels of the products of the adsorption of C2H4 on H-ended Si, changing the face", "Core levels of the products of the adsorption of C2H4 on the metals, nitrides and oxides that meet in selective deposition, changing the surface", "Core levels of the products of the adsorption of C2H4 on Si(100), changing how the surface is ended"], "slab": "The slab was cut from the bulk crystal, with 7 atomic layers and an H-capped back. The lowest 2 layers and their H are held. Here its cell has 56 Si, 28 H and 2 C in all, on 1.18 nm², which makes 0.85 of the added species per nm². This is the flat monohydride, whereas a wafer that was last cleaned in HF is rougher and richer in H.", "definition": "A binding energy is the energy that takes one electron out of that atom's core shell, with the other electrons relaxed and the nuclei held, as in the main line of an X-ray photoelectron spectrum (XPS). It counts from the clean face's vacuum level, with the substrate's own lines held where they are on the clean face, as spectra are aligned in practice. A measured spectrum counts from the sample's Fermi level, and so lies several eV lower, so it's the distances between the lines here, the substrate's included, that compare with one. A shift is this line less the other, so that a positive one is a higher binding energy. Its initial-state part is the change in the depth of the shell's Kohn–Sham level without a hole, and its final-state part is the rest, which is negative where the hole is better screened. Satellites, multiplets and vibrations are left out.", "method": "Plane-wave PAW DFT in VASP 6.6.1, in r²SCAN, HSE06 and PBEsol, all on that one structure, with a cutoff of 450 eV, real-space projectors, Gaussian smearing of 0.05 eV, a shifted 2×2 mesh, and the Coulomb kernel cut off across the vacuum. The PAW files are Si_GW, H and C. Each energy is the difference of two self-consistent total energies, with and without the hole (ΔSCF). The hole is spherical and has no spin, and the rest of the core is frozen. The runs have no spin. The electron leaves the slab. Our own classical correction turns the thin slab, with a hole in every cell, into a thick solid with one hole. It treats the hole as a charge in a layered dielectric (after Komsa and Pasquarello, Phys. Rev. Lett. 110, 095505, 2013), whose permittivity is the slab's own answer to a field in r²SCAN. With a hole the bands' fillings are held, with few or no empty bands, so VASP's warnings of too few bands and of their order are expected. The energy is minimised until a step gains under 3 meV, or for at most 16 steps (twice, if those still gain over 30), in PBEsol from the ground state's orbitals, and then in each other functional from the last one's. That aims at the state which grows out of the ground state, though where the hole pulls an empty level down, electrons can drift into it. HSE06 took one point of that mesh, plus r²SCAN's change from there to the whole mesh. Charges are Bader's, from critic2, and count the hole's own. They're only a rough guide to a shift, since a hole makes its atom's basin swell, and the border between two atoms of one element moves easily. So a species' gain of Bader electrons overstates what the hole draws from the slab, most of all where its atom is bonded to the surface. A bond here is a distance within about 0.4 Å of the sum of two covalent radii.", "scale": "The calculation gives only differences, so each functional is made to match one measured line of each element, which no shift depends on: C 1s at 290.84 eV in CH4 gas (as given by Wang and Chong, 2025); Si 2p3/2 at 107.1 eV in SiH4 gas (our estimate from the 107.3 eV that Ozaki et al., 2016 give for Si 2p, which we take for the doublet's centre).", "known_errors": "Our lab check was on bare and ended faces of Si, Ge, diamond and SiC, small organic molecules on Si and Ge, and bare III–V faces. r²SCAN missed 31 measured shifts between two lines of one element in one sample by 0.12 eV on average, or 25% of their mean size (HSE06 by 0.12 eV and PBEsol by 0.14 eV), and by 0.6 at most, and had the right sign in 24 of the 25 of 0.2 eV or more. It missed 6 distances between lines of unlike elements by 0.17 eV on average, or 0.06% (HSE06 by 0.16 eV and PBEsol by 0.24 eV), and by 0.3 at most. In a change of those from one species or surface to another it missed by 0.23 eV, or 25% of the changes' mean size. That met our own marks. On the molecules by which we chose the PAW files, r²SCAN's shifts differed on average from those of all-electron PySCF, whose whole core relaxes, by 0.05 eV for C (1%; 10 molecules; 0.03 eV in the final-state part alone) and 0.18 eV for Si (7%; 6 molecules; 0.11 eV in the final-state part alone). In tests on a few insulators and semiconductors, a line moved by 0.03 eV on average and 0.16 at most with the holes twice as far apart, at the same coverage (21 holes, in PBEsol); by 0.03 eV on average and 0.10 at most with a thicker slab (9 holes, in PBEsol); by 0.01 eV on average and 0.08 at most with a finer k-mesh (15 holes, in PBEsol); by 0.03 eV on average and 0.13 at most with a cutoff of 600 eV and exact projectors (9 holes, in r²SCAN). No shift of a surface species from a free molecule was checked against measurements, and such a one also has the error of the face's vacuum level. The lines are for this coverage, and include the field of the species in the other cells. In three PBEsol tests outside metals, a quarter of the coverage moved a line by 0.14 to 0.37 eV, or 14 to 27% of the species' change to the vacuum level. A line also depends on its structure: bonds 0.02 Å shorter moved one molecule's Hf 4f by 0.22 eV.", "substrate": {"about": "Its own lines are of a hole on one atom near the clean slab's middle, which is only 4 Å under its outermost atoms, moved by their initial-state shifts to the mean of that element's atoms there.", "binding_energy_eV": {"Si 2p3/2": {"r²SCAN": 103.85, "HSE06": 103.91, "PBEsol": 103.99}}, "standard_deviation_of_those_atoms'_levels_in_r²SCAN_eV": {"Si": 0.17}, "electronic_permittivity_in_the_slab's_middle_in_r²SCAN": 11.2, "change_of_the_vacuum_level_from_the_clean_face's_in_r²SCAN_eV": -0.21}, "lines": [{"line": "C 1s", "atom": "C1", "which_is": "C in C2H5, bonded to 2 H and C, and to Si of the surface", "atoms_like_it_with_itself": 1, "bond_lengths_ang": {"H": [1.1, 1.1], "C": [1.52], "surface Si": [1.89]}, "height_over_the_clean_face's_outermost_heavy_atom_ang": 1.8, "binding_energy_eV": {"r²SCAN": 288.77, "HSE06": 288.78, "PBEsol": 288.83}, "shifts": [{"from": "free C2H4's C bonded to 2 H and C", "eV": {"r²SCAN": -2.06, "HSE06": -2.07, "PBEsol": -2.1}, "initial-state_part_in_r²SCAN_eV": 0.27, "final-state_part_in_r²SCAN_eV": -2.33}], "in_r²SCAN": {"bader_charge_without_and_with_the_hole_e": [-0.6, -1.36], "species'_gain_of_bader_electrons_with_the_hole": 0.3, "correction_for_the_hole's_images_already_included_eV": 2.67}}, {"line": "C 1s", "atom": "C2", "which_is": "C in C2H5, bonded to 3 H and C", "atoms_like_it_with_itself": 1, "bond_lengths_ang": {"H": [1.09, 1.09, 1.09], "C": [1.52]}, "height_over_the_clean_face's_outermost_heavy_atom_ang": 1.9, "binding_energy_eV": {"r²SCAN": 289.35, "HSE06": 289.34, "PBEsol": 289.31}, "shifts": [{"from": "free C2H4's C bonded to 2 H and C", "eV": {"r²SCAN": -1.49, "HSE06": -1.51, "PBEsol": -1.62}, "initial-state_part_in_r²SCAN_eV": 0.22, "final-state_part_in_r²SCAN_eV": -1.71}], "in_r²SCAN": {"bader_charge_without_and_with_the_hole_e": [0.08, -1.11], "species'_gain_of_bader_electrons_with_the_hole": 0.2, "correction_for_the_hole's_images_already_included_eV": 2.74}}, {"line": "Si 2p3/2", "atom": "Si3", "which_is": "surface Si bonded to 3 Si, and to C of the species", "atoms_like_it_with_itself": 1, "bond_lengths_ang": {"Si": [2.36, 2.36, 2.4], "species C": [1.89]}, "height_over_the_clean_face's_outermost_heavy_atom_ang": 0.0, "binding_energy_eV": {"r²SCAN": 104.04, "HSE06": 104.1, "PBEsol": 104.16}, "shifts": [{"from": "the substrate's own line", "eV": {"r²SCAN": 0.19, "HSE06": 0.19, "PBEsol": 0.17}, "initial-state_part_in_r²SCAN_eV": -0.05, "final-state_part_in_r²SCAN_eV": 0.24}], "in_r²SCAN": {"bader_charge_without_and_with_the_hole_e": [0.81, -0.7], "correction_for_the_hole's_images_already_included_eV": 2.37}}], "agreement_of_the_functionals": {"shifts_whose_sign_they_agree_on": 3, "shifts_whose_sign_they_disagree_on": 0, "their_mean_span": "0.07 eV, or 5% of the shifts' mean size"}, "clean_face's_top_atoms'_binding_energies_in_r²SCAN_eV": ["Si bonded to H and 3 Si, 0.0 Å deep: 104.12", "Si bonded to 4 Si, 1.2 Å deep: 103.87"], "structure": {"about": "In Å, with z along the outward normal. The atoms with lines are numbered, and the rest of the species and the slab's nearest atoms follow.", "cell_ang": [[10.872, 0.0, 0.0], [0.0, 10.872, 0.0], [0.0, 0.0, 22.0]], "atoms": ["C1 0.00 0.00 0.00", "C2 -1.08 1.07 0.10", "Si3 0.43 -0.43 -1.79", "H -2.00 0.75 -0.39", "H 0.92 0.32 0.50", "H -0.32 -0.92 0.50", "H -1.32 1.32 1.14", "H -0.76 2.00 -0.39", "Si 1.32 1.37 -3.03", "Si -1.37 -1.33 -3.03", "Si 2.13 -2.13 -1.85", "H -3.04 3.03 -0.41", "H 2.75 2.69 -0.43", "H -2.70 -2.75 -0.43", "H 2.51 -2.51 -0.45", "Si -3.36 3.36 -1.83", "Si -0.11 -2.62 -4.53", "Si 2.61 0.10 -4.54", "Si -1.55 4.25 -3.04", "Si -4.26 1.54 -3.04"]}, "run_times": ["the ground state of a slab in VASP, in PBEsol and then r²SCAN, with its answer to a field (86 atoms): 209 s on 16 vCPUs (AMD EPYC).", "the ground state of a slab in VASP, in PBEsol and then r²SCAN and then HSE06 (86 atoms): 416 s on 16 vCPUs (AMD EPYC).", "a core hole of a slab in VASP, in PBEsol and then r²SCAN, 3 runs (86 atoms): 195 to 274 s each on 16 vCPUs (AMD EPYC).", "a core hole of a slab in VASP, in PBEsol and then r²SCAN and then HSE06, 3 runs (86 atoms): 219 to 290 s each on 16 vCPUs (AMD EPYC, Intel Xeon)."]}